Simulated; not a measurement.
{"step": "chain-C6* → 2 CCC*", "abbreviations": {"chain-C6": "a chain of bare carbon atoms, C6"}, "face": "Al₃Ta(110)", "about": "Part of a survey of atoms and small clusters of C, B, Si and P, some with N or O, which a precursor or co-reactant might leave in the thermal atomic layer deposition of Al3Ta on itself. The slab was cut from the crystal at rev-vdW-DF2's lattice (a = 3.846, c = 8.550 Å), and is 8.1 Å thick, with its lowest 57% of atoms held and Al outermost. In rev-vdW-DF2 it had the lowest surface energy of 23 endings of 9 low-index faces that aren't polar, each in its smallest cell, at chemical potentials midway between those of the film's equilibria with its two neighbouring solids. In rev-vdW-DF2's tests of this slab with Cl, CO and an adatom, a finer k-mesh than the energies' moved an energy of adsorption by up to 0.01 eV (0.7%), a wider cell (where the site was the same) by 0.01 eV (0.6%), and more held layers by 0.04 eV (2.3%), where the percentages are of those energies' mean size.", "method": "Plane-wave PAW DFT in our DFT code. rev-vdW-DF2 made the structures and vibrations, from starts that learned potentials proposed, and r²SCAN+rVV10, optB88-vdW and RPBE are single points on those structures. optB88-vdW is close kin to rev-vdW-DF2, so their agreement shows little, and RPBE has no dispersion, so it binds large fragments too weakly. A star marks what is adsorbed. Each fragment is alone in its cell on a clean face, where a film that grows is crowded and rough. Energies are electronic, with no zero-point energy unless they say so. The slab is Al66Ta18, with its lowest 48 atoms held, in a cell of 1.40 nm² by 25 Å, with a dipole correction. Its k-mesh is 2×2 shifted for structures and 3×3 for energies, which are extrapolated from a Gaussian smearing of 0.2 eV. Each energy had a search for lower electronic states. rev-vdW-DF2's also tested for a magnet, and the other methods have spin only where it found one. Wavenumbers are with the slab held still, so by the reduced mass the stretch of a bond to one of its atoms is too low, by up to about half where that atom is much the lighter. Reactants and products are each at their lowest found, and apart, from runs that aren't among those timed here. Atoms count as bonded within 1.22 times the sum of their covalent radii plus 0.1 Å, and hollows of different stacking aren't told apart.", "search": "The learned potential PET-MAD began 18 scans and 40 guesses with the bonds half made, and refined the lowest, which it also tried at 24 other places. Another learned potential climbed from 32 copies of the lowest tops. DFT tried 1 of the lowest paths, and a lower one may exist. Moves between sites and conformers are taken to be faster than the step. One calculator jumped between all these structures, which is the likely cause of any warning on its trajectory's energy.", "known_errors": ["Against 15 barriers of small molecules on Ru, Rh, Ir and NiAl, derived from measurements (three are those of functionals that match molecular beams, one of them RPBE), the mean absolute error was 0.41 eV (46% of the mean size) in rev-vdW-DF2, 0.50 (55%) in r²SCAN+rVV10, 0.35 (39%) in optB88-vdW and 0.16 (18%) in RPBE. On average rev-vdW-DF2 put the 7 from the gas 0.56 eV (77%) too low, the 5 splittings on the surface 0.29 eV (31%) too low and the 3 recombinations 0.28 eV (22%) too high. In rev-vdW-DF2, 29 differences between them of over 0.2 eV (0.87 on average) were 58% off, and 86% had the right sign. So rev-vdW-DF2 missed our pass mark (0.2 eV and 25%, with differences under 50% off and 85% right in sign). RPBE met it. Trends between faces are barely tested. No measured case had a halogen, a precursor or a large ligand, or was on Mo or a silicide.", "No measured case had B, Si, P, a bare cluster or a C–C scission, and the error in an energy of formation grows with each atom.", "A random 162 steps were searched again on PET-MAD alone, about three times as hard and from another seed. In rev-vdW-DF2 its top was over 0.1 eV lower (about 14% of a typical barrier) in 24, and that much higher in 11. Only 10 of the lower ones were converged saddles that lead to the products, and those were at most 0.5 eV lower.", "As a test of the program alone, VASP made r²SCAN+rVV10 single points on the same structures for 1099 steps of smaller fragments without spin. Its barriers differed from our DFT code's by a mean 0.004 eV (0.6% of their mean size), and by at most 0.03."], "outcome": "The top is a saddle that was converged on DFT's forces, with a negative curvature along its mode. DFT relaxations from its two sides gave the structures before and after it. Those could stop at 0.05 eV/Å, so either may be a shelf and no true minimum.", "top_above_the_reactants_eV": {"rev-vdW-DF2": 1.07, "r²SCAN+rVV10": 1.1, "optB88-vdW": 1.03, "RPBE": 1.27, "range": "0.24 eV, 21% of their mean size (0.07 eV without RPBE)"}, "reaction_energy_eV": {"rev-vdW-DF2": -2.29, "r²SCAN+rVV10": -2.58, "optB88-vdW": -2.44, "RPBE": -2.26, "range": "0.32 eV, 13% of their mean size (0.29 eV without RPBE)", "signs": "agree"}, "rates": {"about": "By transition-state theory, at kT/h over the highest in free energy of the top and the two sides, with no tunnelling, diffusion or count of equivalent paths. Where two fragments meet, a constant is per site, and is to be multiplied by both coverages. The adsorbate's atoms vibrate harmonically on a rigid slab, with imaginary modes and those under 50 cm⁻¹ raised to that, which understates the entropy of what is loosely bound.", "°C": [200, 300, 400], "forward": {"rev-vdW-DF2_zero_point_change_to_the_top_eV": -0.04, "rev-vdW-DF2_prefactor_over_the_top_at_300_°C_per_s": "7.6e+12", "log10_rate_constant_per_s": {"rev-vdW-DF2": [1.8, 3.8, 5.2], "r²SCAN+rVV10": [1.6, 3.6, 5.0], "optB88-vdW": [2.2, 4.1, 5.5], "RPBE": [-0.3, 2.0, 3.7], "range": [2.5, 2.1, 1.8], "range_without_RPBE": [0.6, 0.5, 0.5]}}, "backward": {"rev-vdW-DF2_zero_point_change_to_the_top_eV": -0.1, "rev-vdW-DF2_prefactor_over_the_top_at_300_°C_per_s": "2.9e+13", "log10_rate_constant_per_s": {"rev-vdW-DF2": [-21.4, -15.2, -10.9], "r²SCAN+rVV10": [-24.8, -18.0, -13.2], "optB88-vdW": [-22.6, -16.3, -11.8], "RPBE": [-23.2, -16.7, -12.1], "range": [3.4, 2.8, 2.3], "range_without_RPBE": [3.4, 2.8, 2.3]}}}, "in_rev-vdW-DF2": {"apart": {"chain-C6*": "C to 2 Al and 1 Ta (×2); C to 1 Al and 1 Ta (×2); C to 1 Al (×2)", "CCC*": "C to 2 Al and 1 Ta (×2); C to 1 Ta"}, "along_the_path": {"before": {"eV_against_the_top_on_the_structures_mesh": -0.3, "parting_C3–C4_Å": 1.53, "bonded": "C to 2 Al and 1 Ta (×2); C to 1 Al and 1 Ta (×2); C to 2 Al (×2)"}, "top": {"eV_against_the_top_on_the_structures_mesh": 0.0, "parting_C3–C4_Å": 1.93, "bonded": "C to 2 Al and 1 Ta (×4); C to 1 Al and 1 Ta (×2)"}, "after": {"eV_against_the_top_on_the_structures_mesh": -0.75, "parting_C3–C4_Å": 2.83, "bonded": "C to 2 Al and 1 Ta (×4); C to 1 Al and 1 Ta (×2)"}}, "at_the_top": {"bonds_to_the_slab_Å": {"C1–Al(s)": [1.94, 2.03], "C1–Ta(s)": [2.55], "C2–Ta(s)": [2.33], "C2–Al(s)": [2.35], "C3–Al(s)": [2.01, 2.13], "C3–Ta(s)": [2.61], "C4–Al(s)": [2.01, 2.13], "C4–Ta(s)": [2.61], "C5–Ta(s)": [2.33], "C5–Al(s)": [2.35], "C6–Al(s)": [1.94, 2.03], "C6–Ta(s)": [2.55]}, "own_bonds_Å": {"C1–C2": 1.31, "C2–C3": 1.36, "C4–C5": 1.36, "C5–C6": 1.31}, "bader_charge_e": -5.37, "bader_charges_e": {"C1": -1.18, "C2": -0.55, "C3": -0.96, "C4": -0.96, "C5": -0.55, "C6": -1.18}, "work_function_eV": {"clean": 4.01, "with_it": 4.1}, "d_band_centre_of_the_bonded_atoms_when_clean_eV": 0.47, "largest_move_of_a_slab_atom_Å": 0.38, "wavenumbers_cm-1": "384i 178 239 272 301 313 351 370 410 415 444 485 504 514 1121 1130 1647 1698", "structure_Å": "C1 0.00 0.00 0.97; C2 0.90 0.96 0.94; C3 1.91 1.79 0.58; C4 3.64 0.92 0.58; C5 4.65 1.76 0.94; C6 5.55 2.72 0.97; Ta(s) 0.08 1.31 -1.21; Al(s) 1.39 -1.16 0.05; Al(s) -1.48 -0.91 0.12; Al(s) 2.78 1.36 -1.32; Al(s) 1.42 3.71 0.20; Ta(s) 5.47 1.40 -1.21; Al(s) 4.13 -0.99 0.20; Al(s) 4.16 3.87 0.05; Al(s) 7.03 3.63 0.12"}}, "run_times": ["a search for a fragment's poses with the learned potential PET-MAD (90 atoms): 560 s on 16 vCPUs (Intel Xeon).", "a search for a step's saddles with the learned potential PET-MAD (90 atoms): 792 s on 16 vCPUs (Intel Xeon).", "rev-vdW-DF2 search for a saddle and its ends in our DFT code, with the learned potential PET-MAD choosing the steps (90 atoms): 413 s on 16 vCPUs (AMD EPYC).", "rev-vdW-DF2 relaxation of a slab in our DFT code (84 atoms): 35 s on 16 vCPUs (AMD EPYC).", "rev-vdW-DF2 single point on a slab in our DFT code, with a search for lower electronic states, 3 runs (84 to 90 atoms): 18 to 396 s each on 16 vCPUs (AMD EPYC, Intel Xeon).", "r²SCAN+rVV10 single point on a slab in our DFT code, with a search for lower electronic states, 2 runs (84 to 90 atoms): 126 to 191 s each on 16 vCPUs (AMD EPYC).", "optB88-vdW single point on a slab in our DFT code, with a search for lower electronic states, 2 runs (84 to 90 atoms): 29 to 76 s each on 16 vCPUs (AMD EPYC, Intel Xeon).", "RPBE single point on a slab in our DFT code, with a search for lower electronic states, 2 runs (84 to 90 atoms): 28 to 42 s each on 16 vCPUs (AMD EPYC).", "searches for saddles and their ends with a learned potential, and not DFT (90 atoms): 19 s on one shared H100.", "rev-vdW-DF2 force constants of an adsorbate by finite differences in our DFT code (90 atoms): 531 s on 16 vCPUs (AMD EPYC)."]}